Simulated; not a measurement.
{"formula": "YbThGe2O7", "space_group": "C2", "property": "band gap", "method": {"name": "HSE06, without phonons or spin–orbit coupling, but for the values that name the coupling", "program": "dft", "known_error": "In our tests on two compounds of divalent ytterbium, HSE06's gap without spin–orbit coupling was 0.3 and 0.85 eV narrower than the measured one."}, "notes": ["The change that spin–orbit coupling makes to the gap is from HSE06 made self-consistent with it.", "HSE06 puts ytterbium's filled 4f levels too high, so a gap that starts from them is too narrow, and far too narrow with the coupling.", "Coordinates of k are in the reciprocal axes of the conventional cell.", "The remaining notes are on the crystal's structure and ground state.", "r²SCAN binds trivalent Yb too weakly, by about 0.6 eV for each Yb atom beyond its usual error, and divalent YbCl₂ by 0.4, in our tests against measurement."], "caution": "The crystal's structure or ground state is in some doubt; see the notes after the results.", "structure": {"cell": {"a": 7.187, "b": 9.291, "c": 4.996, "beta": 101.58}, "sites": [["Yb", "2a", 0, 0, 0], ["Th", "2a", 0, 0.6049, 0], ["Ge", "4c", 0.2238, 0.3058, 0.4147], ["O", "2b", 0, 0.3407, 0.5], ["O", "4c", 0.1113, 0.7979, 0.2763], ["O", "4c", 0.2378, 0.15, 0.2217], ["O", "4c", 0.2458, 0.4594, 0.218]], "relaxed_in": "r²SCAN", "starting_structure": "a calculated one from the Alexandria database"}, "values": {"band_gap_eV": 0.91, "gap_type": "direct", "valence_top_at": "Γ", "conduction_bottom_at": "Γ", "least_direct_gap_eV": 0.91, "band_gap_with_spin_orbit_eV": 0.39, "gap_type_with_spin_orbit": "indirect", "least_direct_gap_with_spin_orbit_eV": 0.43}, "ground_state": {"method": "r²SCAN", "program": "dft", "energy_above_hull_meV_per_atom": 131, "band_gap_eV": 0.0, "band_gap_with_spin_orbit_eV": 0.0, "magnetic_order": "none", "kind_of_order_is_decided_in_this_method": false}, "notes_on_the_results": {"notes": ["The valence bands are as high at the zone-boundary point k = (0, 0, 0.5), to within 0.01 eV.", "The structure was relaxed as a metal's, since r²SCAN leaves it no gap.", "The remaining notes are on the crystal's structure and ground state.", "r²SCAN puts ytterbium's filled 4f states too high, which often closes a gap. In that functional the crystal's electrons nearly fill whole bands, so the real one may well be a semiconductor.", "Spin–orbit coupling takes the ground state's density of states at the Fermi level from 0.30 to 2.13 per eV per atom. So large a change may come from a sharp peak, and is then unreliable."]}, "run_times": {"this_property": ["HSE06 single point with band energies, 4 runs (11 atoms): from 97 s to 2.1 min (both of those: 80 k-points, bands at 5 k-points) on 16 vCPUs (Intel Xeon), summing to 7.4 min.", "HSE06+SOC single point with band energies, 2 runs (11 atoms, 80 k-points): 15 min (bands at 3 k-points) and 19 min (bands at 5 k-points) on 16 vCPUs (Intel Xeon).", "Together these used 11 vCPU-hours."]}}